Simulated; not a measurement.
{"formula": "Rb2Li2TeSe", "space_group": "P4mm", "property": "refractive index and optical absorption", "method": {"name": "r²SCAN+rVV10 by independent particles, moved to HSE06's gap, without excitons, local fields, phonons or spin–orbit coupling", "program": "dft", "known_error": "In our tests on 54 crystals with direct gaps over 1.2 eV, it missed the refractive index measured below the gap by 3% on average, while Abbe numbers were about a quarter too high, and absorption near the edge was often only half the measured."}, "notes": ["If p, d or f levels of Te form a band edge, spin–orbit coupling mixes them, which can shrink the spread between polarisations.", "The onsets share the error of HSE06's gap. In our tests on 150 semiconductors to which it gave 1 to 4 eV, HSE06 missed the measured gap by 0.3 eV on average, and was up to about 1 eV too narrow in ionic ones.", "The remaining notes are on the crystal's structure and ground state.", "The gap in r²SCAN+rVV10 is typically 20 to 30% too narrow, by our tests.", "With spin–orbit coupling a gap in r²SCAN+rVV10 is usually too narrow, so it needn't be nearer the real one than the gap without."], "caution": "Some of these results are doubtful; see the notes after them.", "values": {"refractive_index_at_long_wavelengths": 2.05, "electronic_permittivity": 4.19, "refractive_index_at_589_nm": 2.15, "refractive_index_at_589_nm_by_polarisation": {"across c": 2.15, "along c": 2.16}, "birefringence_at_long_wavelengths": 0.005, "birefringence_at_589_nm": 0.007, "abbe_number": 13, "onset_of_direct_absorption_at_1_per_μm_eV": 3.24, "onset_above_band_gap_eV": 0.1, "onset_of_direct_absorption_at_10_per_μm_eV": 3.82, "direct_absorption_at_589_nm_per_μm": 0, "efficiency_of_an_ideal_solar_cell_0.5_μm_thick_by_direct_absorption_percent": 2.4}, "structure": {"cell": {"a": 4.744, "c": 7.699}, "sites": [["Rb", "1a", 0, 0, 0], ["Rb", "1b", 0.5, 0.5, 0.3171], ["Li", "2c", 0.5, 0, 0.6803], ["Te", "1a", 0, 0, 0.4817], ["Se", "1b", 0.5, 0.5, 0.8533]], "relaxed_in": "r²SCAN+rVV10", "starting_structure": "a calculated one from the Open Quantum Materials Database"}, "ground_state": {"method": "r²SCAN+rVV10", "program": "dft", "energy_above_hull_meV_per_atom": 15, "magnetic_order": "none"}, "notes_on_the_results": {"notes": ["Every transition is moved up by 0.35 eV, which makes the least direct gap 3.19 eV, as in HSE06. The band gap in HSE06 is 3.14 eV, and without phonons nothing is absorbed between the two.", "The transition across r²SCAN+rVV10's least direct gap, at Γ, is allowed: its Kane energy 2|p|²/m is 4.19 eV, as a mean over polarisations (6.3 across c and 0.00 along c). That is summed over the 2 transitions within about 0.03 eV of the lowest.", "Some polarisation reaches 1 per μm at 3.22 eV, and at 3.50 eV all of them do, a spread of 0.28 eV. By axis, it is first reached at 3.22 eV across c and 3.50 eV along c.", "Up to 10 eV, the mean ε₂, smoothed by 0.1 eV, has peaks of 7.7 at 5.0 eV and 8.8 at 6.3 eV.", "Sunlight (AM1.5G) offers 1.2 mA/cm² above the band gap of 3.14 eV, of which a film 500 nm thick on a mirror, with no reflection at its front, absorbs 0.9 by direct transitions. With only the radiative loss of a perfect absorber with that gap, a film's efficiency would be 2.4%.", "Spin–orbit coupling, which is left out, narrows the least direct gap by 0.23 eV, and may move the onsets by as much."]}, "run_times": {"this_property": ["HSE06 single point with band energies (6 atoms, 75 k-points, bands at 3 k-points): 21 s on 16 vCPUs (Intel Xeon).", "r²SCAN+rVV10 single point with independent-particle optics (6 atoms, 100 k-points, 50-point k-mesh for the optics, 60 bands, k·p interpolation between the k-points): 25 s on 4 vCPUs (Intel Xeon).", "r²SCAN+rVV10 single point with independent-particle optics (6 atoms, 100 k-points, 1 k-point for the optics, 14 empty bands): 16 s on 4 vCPUs (Intel Xeon).", "Together these used 8.3 vCPU-minutes."]}}